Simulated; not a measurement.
{"formula": "Y2SnTe", "space_group": "R-3m", "property": "relaxed structure and formation energy", "method": {"name": "r²SCAN+rVV10", "program": "dft"}, "notes": ["A learned potential took the relaxation's first steps, and DFT finished it. No distortion of lower symmetry was looked for, except any that an order of spins or orbitals brings, so the crystal may be unstable against one.", "The values with spin–orbit coupling rest on a further run, with no atom moved. All the others leave it out.", "The hull is built from a list of measured and predicted phases of these elements, in the same method. Most of those were relaxed by a learned potential and then loosely by DFT, which in a few left the potential's cell as it was.", "In our tests the cohesive energies of 22 transition metals missed by 0.4 eV per atom on average, and a compound carries its elements' errors in proportion.", "The states at the Fermi level are averaged over about 0.1 eV.", "The formation energy is relative to hcp Y (ferromagnetic in r²SCAN+rVV10, unlike the real metal; the moments lower that metal by about 40 meV per Y atom), grey Sn and trigonal Te."], "structure": {"cell": {"a": 4.374, "c": 21.61}, "sites": [["Y", "6c", 0, 0, 0.2549], ["Sn", "3a", 0, 0, 0], ["Te", "3b", 0, 0, 0.5]], "relaxed_in": "r²SCAN+rVV10", "before_relaxation": {"source": "a calculated one from the Alexandria database", "space_group": "R-3m", "cell": {"a": 4.392, "c": 21.688}, "sites": [["Y", "6c", 0, 0, 0.2544], ["Sn", "3a", 0, 0, 0], ["Te", "3b", 0, 0, 0.5]]}}, "values": {"formation_energy_eV_per_atom": -1.288, "energy_above_hull_meV_per_atom": 12, "cohesive_energy_eV_per_atom": 4.95, "band_gap_eV": 0.0, "states_at_fermi_level_per_eV_per_atom": 0.16, "unenhanced_sommerfeld_coefficient_mJ_per_K2_per_mol_of_atoms": 0.38, "density_g_per_cm3": 5.9, "volume_Å3_per_atom": 29.83, "magnetic_order": "none", "formation_energy_with_spin_orbit_eV_per_atom": -1.287, "band_gap_with_spin_orbit_eV": 0.0, "states_at_fermi_level_with_spin_orbit_per_eV_per_atom": 0.16, "dimensions_of_bonding": 3, "is_polar": false, "nearest_neighbours_Å": {"Y–Sn": 3.04, "Y–Te": 3.16}, "neighbours": {"Y": "3 Sn at 3.04 Å and 3 Te at 3.16 Å", "Sn": "6 Y at 3.04 Å [octahedron]", "Te": "6 Y at 3.16 Å [TeY₆ octahedron]"}, "lowest_mixture_of_other_formulas": [{"formula": "Y3SnTe2", "space_group": "C2/c", "share_of_atoms": 0.75, "formation_energy_eV_per_atom": -1.426, "structure_is_from": "Alexandria"}, {"formula": "YSn", "space_group": "Cmcm", "share_of_atoms": 0.25, "formation_energy_eV_per_atom": -0.891, "structure_is_by_analogy": true}], "energy_above_that_mixture_meV_per_atom": 4}, "notes_on_the_results": {"notes": ["Through its 3 Te, Y shares edges with 3 Y, and corners with 9 Y (Y–Te–Y 87 to 180°). That count leaves out Sn.", "The crystal lies 12 meV per atom above another structure of this formula, one from Alexandria in space group I4_1/amd. That structure has a formation energy of −1.300 eV per atom and 29.6 Å³ per atom, and is listed with 8 atoms in its primitive cell. On its own mesh of k-points, that structure's gap is zero in r²SCAN+rVV10.", "No lower state came from starting with parallel spins.", "Its electrons could fill whole bands, but these overlap the next by at least 0.95 eV."], "on_the_method": {"known_error": "On compounds with a large volume per atom in our tests, it missed measured formation enthalpies by 0.06 eV per atom and volumes by 1.7% on average. Its competing phases and elements may have used any of our builds. Put on one zero, their energies agreed within 0.13 meV per atom in nine of ten, but about one magnetic run in fifty ended in another state."}}, "run_times": {"relaxation_and_ground_state": ["The learned potential PET-MAD, first guess at the structure, which DFT may not use (4 atoms): 15 s on 4 vCPUs (AMD EPYC).", "r²SCAN+rVV10 single point, 4 runs (4 atoms): from 6 s (108 k-points, spin-polarised) to 8 s (256 k-points, spin-polarised, light settings) on 4 vCPUs (AMD EPYC), summing to 27 s.", "r²SCAN+rVV10 relaxation (4 atoms, 392 k-points, 4 steps): 9 s on 4 vCPUs (AMD EPYC).", "r²SCAN+rVV10 relaxation (4 atoms, 2,048 k-points, 4 steps): 10 s on 16 vCPUs (AMD EPYC).", "r²SCAN+rVV10 single point with band energies (4 atoms, 392 k-points, bands at 180 k-points): 9 s on 4 vCPUs (AMD EPYC).", "r²SCAN+rVV10 single point with density of states (4 atoms, 1,323 k-points): 8 s on 16 vCPUs (AMD EPYC).", "r²SCAN+rVV10+SOC single point with density of states (4 atoms, 1,323 k-points): 21 s on 16 vCPUs (AMD EPYC).", "Together these used 14 vCPU-minutes."]}}